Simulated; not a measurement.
{"material": "amorphous La₅₀Zr₄₀Hf₁₀ oxide", "nominal_atomic_percent": {"Hf": 3.64, "La": 18.18, "O": 63.64, "Zr": 14.55}, "how_its_cells_were_made": "The learned potential PET-MAD-S 1.6 cooled 6 melts of about 99 atoms (starting temperature 4100 to 4500 K) at 91 to 290 K/ps, with its pressure corrected to DFT's, to 45% of their starting temperature, and then to 300 K in a few ps. VASP, in r²SCAN+rVV10 without spin, then relaxed each glass's atoms and volume at 0 K. Springs kept the hot anions from pairing. So fast a quench leaves more disorder than a real glass has, and the composition may really crystallise or unmix.", "cell": "Number 2 of 6. One cell's values scatter about the glass's.", "atoms_in_the_cell": {"Hf": 3, "La": 18, "O": 63, "Zr": 15}, "structure": {"method": "A learned potential's quench, last relaxed in r²SCAN+rVV10 by our DFT code.", "cubic_cell_side_angstrom": 11.277, "positions_angstrom": {"Hf": [[1.41, 8.75, 10.26], [7.34, 10.96, 3.02], [11.07, 5.52, 6.26]], "La": [[4.1, 6.39, 0.0], [7.1, 2.13, 0.63], [6.07, 7.84, 3.13], [7.0, 0.2, 8.83], [1.89, 8.77, 2.62], [1.7, 4.41, 2.62], [0.8, 0.49, 4.36], [4.91, 8.42, 8.66], [1.1, 9.14, 6.96], [2.65, 3.27, 5.87], [9.31, 8.27, 8.98], [3.91, 6.43, 5.86], [5.68, 4.23, 3.22], [9.43, 3.61, 3.79], [9.83, 8.0, 3.91], [0.15, 0.69, 9.03], [1.24, 5.12, 9.53], [7.49, 5.79, 6.2]], "O": [[9.12, 10.05, 10.75], [5.35, 8.43, 11.14], [2.24, 10.21, 8.9], [2.24, 2.22, 3.69], [2.51, 1.7, 9.24], [0.05, 7.1, 10.02], [2.82, 9.29, 0.45], [1.69, 9.59, 4.8], [6.11, 6.03, 1.46], [2.72, 7.41, 9.54], [7.19, 0.88, 6.33], [11.02, 3.12, 2.23], [3.74, 0.89, 0.88], [9.82, 5.08, 7.79], [6.65, 11.18, 11.18], [9.04, 2.21, 10.64], [1.73, 6.12, 0.69], [7.11, 9.2, 9.31], [3.27, 4.85, 4.31], [5.27, 10.31, 7.02], [5.91, 9.88, 1.85], [1.68, 5.31, 7.12], [3.34, 10.94, 3.37], [7.25, 3.69, 4.97], [4.84, 4.34, 6.96], [10.91, 7.51, 6.21], [0.12, 8.78, 0.71], [0.47, 6.88, 2.85], [8.48, 10.51, 4.66], [8.76, 0.71, 1.97], [9.45, 5.65, 4.98], [11.27, 0.73, 0.2], [8.58, 10.0, 7.29], [6.11, 1.33, 2.74], [10.01, 1.62, 4.8], [7.8, 3.95, 1.98], [3.93, 3.38, 1.71], [0.47, 4.11, 4.97], [11.11, 3.13, 9.38], [8.33, 7.35, 10.97], [2.87, 0.32, 6.24], [7.53, 4.36, 10.26], [5.07, 1.8, 7.88], [8.39, 9.35, 2.06], [9.24, 6.5, 2.05], [1.53, 3.36, 0.21], [7.26, 3.61, 7.78], [10.15, 4.9, 0.07], [6.26, 7.72, 6.87], [5.81, 6.03, 4.56], [11.22, 11.25, 6.64], [7.74, 7.93, 4.82], [3.91, 8.14, 3.98], [3.35, 8.54, 6.65], [5.37, 2.63, 10.39], [9.24, 1.59, 8.02], [4.73, 10.74, 9.62], [11.14, 10.19, 2.9], [5.87, 10.04, 4.44], [5.49, 6.1, 9.33], [4.7, 2.38, 4.76], [3.56, 4.41, 9.96], [11.17, 9.56, 9.09]], "Zr": [[6.11, 2.54, 6.24], [5.55, 4.16, 8.99], [3.36, 2.6, 10.98], [4.56, 10.38, 0.34], [3.62, 0.36, 8.16], [10.83, 2.8, 0.3], [9.04, 3.47, 8.96], [7.35, 9.17, 0.14], [7.03, 9.48, 6.05], [3.98, 1.47, 2.92], [3.86, 9.95, 5.21], [10.97, 6.72, 0.87], [8.0, 5.55, 0.65], [9.25, 0.5, 6.22], [10.11, 10.62, 1.17]]}}, "density": {"method": "The volume that VASP's r²SCAN+rVV10 gave after the learned potential's quench.", "known_error": "It was 4% from the measured density (root mean square) in 45 oxide glasses and dense films.", "g_per_cm3": 6.27}, "thermal_conductivity": {"method": "Calculated by the harmonic theory of Allen and Feldman, in r²SCAN+rVV10 without spin, by our plane-wave PAW DFT code. That relaxed the cell's atoms again at its volume, to 0.003 eV/Å, and found its force constants by perturbation theory, at 500 eV and Γ. They were interpolated to 4×4×4 wavevectors, with the long-ranged forces of the Born charges. A mode's diffusivity sums its couplings to the others by the heat flux, and we gave that sum's delta function a Gaussian's standard deviation of 0.99 meV, which is four spacings of the lower half of the modes. The modes have Bose–Einstein statistics, and the structure is frozen at every temperature. Anharmonicity, the long free paths of sound waves, any electrons' heat and a film's interfaces are left out.", "known_error": "It usually reads low, and it failed its check on films. For about 55 bulk oxide glasses at room temperature, it gave a median 0.8 of the measured value, and 0.65 to 1.1 for eight in ten. About a quarter of those were measured as diffusivities, which we multiplied by our own heat capacities. For 19 oxide and nitride films the median was 0.8 too, but that range was 0.5 to 1.6, and it predicted the changes between one laboratory's films no better than assuming none. In–Zn and In–Ga–Zn oxides read 0.45 to 0.75, and no oxide of Hf or Zr could be checked. Other temperatures are nearly unchecked, and the cold values can be much lower still, as Si₃N₄'s was at 100 K.", "at_300_k_w_per_m_k": 0.807, "along_x_y_and_z_at_300_k_w_per_m_k": [0.85, 0.766, 0.804], "by_temperature_w_per_m_k": {"100 K": 0.418, "150 K": 0.576, "200 K": 0.685, "250 K": 0.758, "300 K": 0.807, "400 K": 0.865, "500 K": 0.895, "600 K": 0.913}}, "dielectric_response": {"method": "Perturbation theory in r²SCAN+rVV10 by our DFT code, on a shifted 2×2×2 mesh, with the ions' part from the harmonic modes at Γ. One soft mode can dominate that part in a cell.", "known_error": "These weren't themselves checked against measurements. In 356 oxide cells both constants were a median 2% above those of a method in VASP, whose static constant erred by about 25% against measured oxides. That one was 1.6 to 1.8 times too high for five of nine films with much La or Zr, and only 0.4 to 0.6 of the four highest measured constants, those of Nb₂O₅, SrTa₂O₆, LaLuO₃ and a bismuth borate.", "electronic_dielectric_constant": 4.47, "static_dielectric_constant": 23.5, "mean_born_charges_e": {"Hf": 4.64, "La": 4.19, "O": -2.63, "Zr": 5.1}}, "notes_on_the_results": {"remarks": ["1 of the 6 melts showed Bragg peaks at first, and ended amorphous only when cooled again, faster."]}, "run_times": ["r²SCAN+rVV10 relaxation, perturbation theory with a field and Allen–Feldman sums in our DFT code (99 atoms): 667 s on 16 vCPUs (AMD EPYC)."]}